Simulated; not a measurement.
{"formula": "Ca3Cu2Zn2As4", "space_group": "P-3m1", "property": "relaxed structure and formation energy", "method": {"name": "r²SCAN", "program": "dft", "known_error": "On compounds other than oxides and halides in our tests, it missed measured formation enthalpies by 0.06 eV per atom and volumes by 1.6% on average. Its competing phases and elements may have used one too. Put on one zero, their energies agreed within 0.13 meV per atom in nine of ten, but about one magnetic run in fifty ended in another state."}, "notes": ["A learned potential took the relaxation's first steps, and DFT finished it. No distortion of lower symmetry was looked for, except any that an order of spins or orbitals brings, so the crystal may be unstable against one.", "The hull is built from a list of measured and predicted phases of these elements, in the same method. Most of those were relaxed by a learned potential and then loosely by DFT, which in a few left the potential's cell as it was.", "In our tests the cohesive energies of 22 transition metals missed by 0.4 eV per atom on average, and a compound carries its elements' errors in proportion.", "A label such as Ca1 counts that element's sites, in the structure's order.", "Our list of phases has no other structure of this formula, so none was compared."], "caution": "Some of these results are doubtful; see the notes after them.", "values": {"formation_energy_eV_per_atom": -0.885, "energy_above_hull_meV_per_atom": 0, "cohesive_energy_eV_per_atom": 3.47, "band_gap_eV": 0.21, "gap_is_direct": true, "least_direct_gap_eV": 0.21, "density_g_per_cm3": 5.05, "volume_Å3_per_atom": 20.26, "magnetic_order": "none", "dimensions_of_bonding": 3, "is_polar": false, "nearest_neighbours_Å": {"Cu–As": 2.4, "Zn–As": 2.52, "Ca–As": 3.01}, "neighbours": {"Ca1": "6 As at 3.11 Å [CaAs₆ octahedron, angles 84 to 96°]", "Ca2": "6 As (3 at 3.01 and 3 at 3.11 Å) and 3 Cu at 3.10 Å [CaAs₆ octahedron, angles 84 to 94°]", "Cu": "3 As at 2.40 Å and 6 Ca (3 at 3.10 and 3 at 3.13 Å) [CuAs₃ trigonal plane]", "Zn": "4 As (3 at 2.52 and 1 at 2.59 Å) and 3 Zn at 3.02 Å [ZnAs₄ tetrahedron]", "As1": "4 Zn (3 at 2.52 and 1 at 2.59 Å) and 3 Ca at 3.01 Å", "As2": "3 Cu at 2.40 Å and 6 Ca at 3.11 Å"}, "shortest_distances_of_other_pairs_Å": {"Ca–Zn": 3.51, "Ca–Ca": 3.97}, "lowest_mixture_of_other_formulas": [{"formula": "Ca2CuZn2As3", "space_group": "P6_3/mmc", "share_of_atoms": 0.727, "formation_energy_eV_per_atom": -0.861, "structure_is_by_analogy": true}, {"formula": "CaCuAs", "space_group": "P6_3/mmc", "share_of_atoms": 0.273, "formation_energy_eV_per_atom": -0.946, "structure_is_from": "the Materials Project"}], "energy_above_that_mixture_meV_per_atom": 0}, "structure": {"cell": {"a": 4.155, "c": 14.911}, "sites": [["Ca", "1a", 0, 0, 0], ["Ca", "2c", 0, 0, 0.2661], ["Cu", "2d", "1/3", "2/3", 0.1347], ["Zn", "2d", "1/3", "2/3", 0.5616], ["As", "2d", "1/3", "2/3", 0.3876], ["As", "2d", "1/3", "2/3", 0.8669]], "relaxed_in": "r²SCAN", "before_relaxation": {"source": "a calculated one from the Open Quantum Materials Database", "space_group": "P-3m1", "cell": {"a": 4.191, "c": 14.93}, "sites": [["Ca", "1a", 0, 0, 0], ["Ca", "2c", 0, 0, 0.2664], ["Cu", "2d", "1/3", "2/3", 0.1353], ["Zn", "2d", "1/3", "2/3", 0.5621], ["As", "2d", "1/3", "2/3", 0.3866], ["As", "2d", "1/3", "2/3", 0.8673]]}}, "notes_on_the_results": {"notes": ["With a gap as narrow as this crystal's, r²SCAN can put the wrong valley lowest, as it does in Ge.", "Through its 6 As, Ca1 shares faces with 2 Ca, edges with 6 Ca and 6 Cu, and corners with 12 Ca (Ca–As–Ca 135°) and 6 Cu. Through its 6 As, Ca2 shares a face with 1 Ca, edges with 6 Ca, 3 Cu and 3 Zn, and corners with 6 Ca (Ca–As–Ca 135°), 3 Cu and 6 Zn. Through its 3 As, Cu shares edges with 6 Ca, and corners with 6 Ca and 6 Cu (Cu–As–Cu 120°). Through its 4 As, Zn shares edges with 3 Ca and 3 Zn, and corners with 6 Ca and 6 Zn (Zn–As–Zn 111°).", "The formation energy is relative to fcc Ca, fcc Cu, hcp Zn and black As (not its usual form).", "The relaxed crystal is itself among the listed phases, one from Alexandria.", "No moments survive from a start with parallel spins.", "The band gap is direct, at Γ. The conduction bands are as low at A, to within 0.01 eV.", "In r²SCAN, a gap as narrow as this crystal's is often half the real one, or less."]}, "run_times": {"relaxation_and_ground_state": ["The learned potential PET-MAD, first guess at the structure, which DFT may not use (11 atoms): 18 s on 4 vCPUs (AMD EPYC).", "r²SCAN single point, 5 runs (11 atoms): from 9 s (72 k-points, light settings) to 15 s (72 k-points, spin-polarised, light settings) on 4 vCPUs (AMD EPYC), summing to 62 s.", "r²SCAN relaxation (11 atoms, 98 k-points, 5 steps): 14 s on 4 vCPUs (AMD EPYC).", "r²SCAN single point with band energies (11 atoms, 144 k-points, bands at 95 k-points): 8 s on 16 vCPUs (AMD EPYC).", "r²SCAN single point with band energies (11 atoms, 144 k-points, bands at 8 k-points): 15 s on 4 vCPUs (AMD EPYC).", "Together these used 9.4 vCPU-minutes."]}}